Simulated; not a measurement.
{"formula": "Rb3LiU2S6", "space_group": "C2/m", "property": "band gap", "method": {"name": "HSE06, without phonons or spin–orbit coupling", "program": "dft", "known_error": "We have no test on such magnets, and in our tests on four magnetic dioxides of actinides HSE06 missed the measured gap by 0.3 eV on average."}, "notes": ["HSE06 with spin–orbit coupling isn't set up here for magnets.", "Spin–orbit coupling, which is left out, splits a partly filled f shell, and may change this gap markedly.", "Coordinates of k are in the reciprocal axes of the conventional cell.", "The remaining notes are on the crystal's structure and ground state.", "A partly filled 5f shell has several states in r²SCAN, and a calculation can end in one that is up to 0.1 eV per atom above the lowest, with another gap and another ranking of the magnetic orders.", "The ground state's moments on uranium are the spins alone, without the orbital moments that spin–orbit coupling brings. The real moments on uranium, and their order, may be quite different, or they may vanish.", "r²SCAN puts the filled 5f levels of uranium too high and the empty ones too low, which can close a gap, and then makes its magnetic order unreliable.", "The ground state's two gaps alone don't show whether spin–orbit coupling has inverted the bands.", "r²SCAN+rVV10 can give a metal moments that are too large, or that the real one lacks, and can choose the wrong order."], "caution": "Some of these results are doubtful; see the notes after them.", "structure": {"cell": {"a": 7.032, "b": 12.192, "c": 7.912, "beta": 106.99}, "sites": [["Rb", "2a", 0, 0, 0], ["Rb", "4g", 0, 0.3425, 0], ["Li", "2d", 0, 0.5, 0.5], ["U", "4h", 0, 0.1672, 0.5], ["S", "4i", 0.2158, 0, 0.6889], ["S", "8j", 0.2399, 0.3244, 0.6949]], "relaxed_in": "r²SCAN+rVV10", "starting_structure": "a calculated one from the Alexandria database"}, "values": {"band_gap_eV": 2.38, "gap_type": "direct", "valence_top_at": "Γ", "conduction_bottom_at": "Γ", "least_direct_gap_eV": 2.38, "band_gap_with_spin_orbit_eV": null}, "ground_state": {"method": "r²SCAN+rVV10", "program": "dft", "energy_above_hull_meV_per_atom": 10, "band_gap_eV": 0.0, "band_gap_with_spin_orbit_eV": 0.13, "magnetic_order": "ferromagnetic", "kind_of_order_is_decided_in_this_method": false}, "notes_on_the_results": {"notes": ["Both edges belong to the majority spin.", "The conduction bands are as low at a point near k = (0, 0.5, 0), to within 0.01 eV.", "HSE06's state is the lower of two that were found with the d or f orbitals filled differently, by 53 meV per atom.", "The structure was relaxed as a metal's, since r²SCAN+rVV10 leaves it no gap.", "The remaining notes are on the crystal's structure and ground state.", "The magnetic order is undecided, since the lowest states are too close to rank with confidence.", "The ground state's bands, in r²SCAN+rVV10, touch or overlap only slightly, and that functional can close a real gap."]}, "run_times": {"this_property": ["HSE06 single point with band energies (12 atoms, 48 k-points, bands at 8 k-points, spin-polarised): 15 min on 16 vCPUs (Intel Xeon).", "HSE06 single point with band energies (12 atoms, 48 k-points, bands at 8 k-points, spin-polarised): 12 min on 32 vCPUs (Intel Xeon).", "PBEsol+U single point, 2 runs (12 atoms, 8 k-points, spin-polarised): 16 s to 2.4 min each on 4 vCPUs (Intel Xeon).", "PBEsol+U search for the lowest filling of the orbitals (12 atoms, 8 k-points, spin-polarised, light settings): 2.9 min on 4 vCPUs (Intel Xeon).", "Together these used 11 vCPU-hours."]}}